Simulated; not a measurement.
{"formula": "TiPdPt4", "space_group": "Cmmm", "property": "electric field gradients and quadrupole couplings", "method": {"name": "r²SCAN", "program": "our DFT code", "known_error": "These runs use's own PAW data, which differ from the ground state's."}, "notes": ["The gradients are for atoms at rest. Vzz is the tensor's principal value of largest size. A coupling is the size of eQVzz/h, for the isotope's tabulated quadrupole moment Q (Stone, IAEA, INDC(NDS)-0833, 2021). A site's number counts its element's sites in the structure's order.", "Spin–orbit coupling is left out, which can move the gradients at and beside Pt. In our tests it moved some heavy elements' by next to nothing, and Bi's in Bi₂Se₃ by over half."], "caution": "Some of these results are doubtful; see the notes after them.", "structure": {"cell": {"a": 3.875, "b": 11.804, "c": 3.953}, "sites": [["Ti", "2a", 0, 0, 0], ["Pd", "2c", 0.5, 0, 0.5], ["Pt", "4i", 0, 0.3415, 0], ["Pt", "4j", 0, 0.1645, 0.5]], "relaxed_in": "r²SCAN", "starting_structure": "a calculated one from the Alexandria database"}, "values": {"sites": {"Ti": {"Vzz_1e21_V_per_m2": -1.61, "asymmetry": 0.56, "isotope": "49Ti", "quadrupole_coupling_size_MHz": 9.6, "highest_NQR_line_MHz": 1.99}, "Pd": {"Vzz_1e21_V_per_m2": -7.27, "asymmetry": 0.3, "isotope": "105Pd", "quadrupole_coupling_size_MHz": 116, "highest_NQR_line_MHz": 34.2}, "Pt1": {"Vzz_1e21_V_per_m2": -8.02, "asymmetry": 0.01, "Vzz_axis": "along c"}, "Pt2": {"Vzz_1e21_V_per_m2": -4.74, "asymmetry": 0.38, "Vzz_axis": "along a"}}}, "ground_state": {"method": "r²SCAN", "program": "our DFT code", "energy_above_hull_meV_per_atom": 26, "magnetic_order": "none"}, "notes_on_the_results": {"notes": ["By Löwdin's projections in our DFT code, Pt1's d orbitals hold 8.99 electrons, and dxy + dx²−y² − (dxz + dyz)/2 − dz² is +0.02, with z along the axis of Vzz; Pt2's d orbitals hold 8.97 electrons, and dxy + dx²−y² − (dxz + dyz)/2 − dz² is +0.01, with z along the axis of Vzz. These counts move charge from anions to cations, so they compare only between sites with like neighbours, and to about 0.03 electron. A positive imbalance makes Vzz more positive, but uneven p orbitals, which aren't counted, often outweigh it.", "The gradient at Pd, Pt1 and Pt2 is what is left of large parts that cancel. In our repeats of gradients over 0.3 × 10²¹ V/m² that passed our other checks, our DFT code's and VASP's sizes differed by over a quarter at 3 of 36 sites of Pd.", "At Ti and Pd, a coarser mesh of k-points may change the gradient by up to a quarter, or by 0.04 × 10²¹ V/m² where it is small.", "We haven't compared a gradient at Pt1 and Pt2 with measurement, so the known error doesn't cover it."]}, "run_times": {"this_property": ["Our DFT code, r²SCAN single point with electric field gradients (6 atoms, 4,200 k-points): 63 s on 4 vCPUs (Intel Xeon).", "Our DFT code, r²SCAN single point with electric field gradients on a coarser k-mesh as a check (6 atoms, 2,112 k-points): 44 s on 4 vCPUs (Intel Xeon).", "Our DFT code, r²SCAN single point (6 atoms, 972 k-points): 20 s on 4 vCPUs (AMD EPYC).", "Together these used 8.5 vCPU-minutes."]}}